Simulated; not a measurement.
{"formula": "Na2Cr2USe6", "space_group": "C2/m", "property": "refractive index and optical absorption", "method": {"name": "r²SCAN by independent particles, moved to HSE06's gap, without excitons, local fields, phonons or spin–orbit coupling", "program": "dft", "known_error": "We have no test on magnets, and in our tests on 54 other crystals with direct gaps over 1.2 eV, it missed the refractive index measured below the gap by 3% on average."}, "notes": ["Spin–orbit coupling, which is left out, splits a partly filled f shell, and may change the gap and this spectrum markedly.", "HSE06 can open a false gap in a magnetic chalcogenide, pnictide or intermetallic compound of V, Cr, Fe, Co or Ni that is really a metal, or make a real gap far too wide: in one of our tests three times the measured one.", "The onsets share the error of HSE06's gap. We have no test on such magnets, and in our tests on four magnetic dioxides of actinides HSE06 missed the measured gap by 0.3 eV on average.", "Coordinates of k are in the reciprocal axes of the conventional cell.", "The remaining notes are on the crystal's structure and ground state.", "A partly filled 5f shell has several states in r²SCAN, and a calculation can end in one that is up to 0.1 eV per atom above the lowest, with another gap and another ranking of the magnetic orders.", "The ground state's moments on uranium are the spins alone, without the orbital moments that spin–orbit coupling brings. The real moments on uranium, and their order, may be quite different, or they may vanish.", "r²SCAN puts the filled 5f levels of uranium too high and the empty ones too low, so the real gap may be much wider than r²SCAN's.", "The ground state's two gaps alone don't show whether spin–orbit coupling has inverted the bands.", "r²SCAN can choose the wrong magnetic order, or give one to a crystal that really has none."], "caution": "Some of these results are doubtful; see the notes after them.", "values": {"refractive_index_at_long_wavelengths": 2.57, "electronic_permittivity": 6.61, "refractive_index_at_589_nm": 2.82, "refractive_index_at_589_nm_by_polarisation": {"nearly perpendicular to the ab plane": 2.42, "along b": 2.92, "at 3° from a": 3.08}, "birefringence_at_long_wavelengths": 0.376, "birefringence_at_589_nm": 0.662, "abbe_number": null, "onset_of_direct_absorption_at_1_per_μm_eV": 1.74, "onset_above_band_gap_eV": 0.24, "onset_of_direct_absorption_at_10_per_μm_eV": 2.69, "direct_absorption_at_589_nm_per_μm": 2.8, "efficiency_of_an_ideal_solar_cell_0.5_μm_thick_by_direct_absorption_percent": 22.4}, "structure": {"cell": {"a": 6.533, "b": 11.612, "c": 7.347, "beta": 106.9}, "sites": [["Na", "4g", 0, 0.1605, 0], ["Cr", "4h", 0, 0.3332, 0.5], ["U", "2c", 0, 0, 0.5], ["Se", "4i", 0.293, 0, 0.2869], ["Se", "8j", 0.2456, 0.1816, 0.7105]], "relaxed_in": "r²SCAN", "starting_structure": "a calculated one from the Alexandria database"}, "ground_state": {"method": "r²SCAN", "program": "dft", "energy_above_hull_meV_per_atom": 8, "magnetic_order": "ferromagnetic", "kind_of_order_is_decided_in_this_method": false}, "notes_on_the_results": {"notes": ["Every transition is moved up by 1.38 eV, which makes the least direct gap 1.67 eV, as in HSE06. The band gap in HSE06 is 1.50 eV, and without phonons nothing is absorbed between the two.", "The transition across r²SCAN's least direct gap, at a point near k = (0.59, 0, −0.16), is weak: its Kane energy 2|p|²/m is 0.02 eV, as a mean over polarisations. The first transition at that point whose mean Kane energy is 1 eV or more lies 2.75 eV higher.", "Some polarisation reaches 1 per μm at 1.68 eV, and at 1.89 eV all of them do, a spread of 0.21 eV. The first polarisation lies along b and the last at 42° from a, 90° apart.", "Up to 9 eV, the mean ε₂, smoothed by 0.1 eV, has peaks of 3.4 at 2.8 eV, 8.5 at 4.4 eV and 7.4 at 5.5 eV.", "Light of 589 nm lies above the direct gap, so the index there is the real part of a complex one, which we haven't tested and which can change fast with the wavelength. The mean index rises by 0.1818 from 656 to 486 nm, for an Abbe number of 10.0, which doesn't count, since the crystal absorbs at or near those wavelengths.", "Sunlight (AM1.5G) offers 28.9 mA/cm² above the band gap of 1.50 eV, of which a film 500 nm thick on a mirror, with no reflection at its front, absorbs 20.4 by direct transitions. With only the radiative loss of a perfect absorber with that gap, a film's efficiency would be 22.4%. That is as uncertain as the absorption near the edge.", "The shift exceeds the gap that it corrects, so the strength of the absorption near the edge is uncertain. Where that absorption is strong, the index is uncertain too, even at long wavelengths. In a magnet one shift for all transitions is crude, and those within an ion's own shell, which colour many such crystals, are missing. With uranium, spin–orbit coupling could lower the edge by anything from almost nothing to about 1.2 eV, and no value from this spectrum is corrected for that. If p, d or f levels of uranium form a band edge, spin–orbit coupling mixes them, which can brighten a weak or forbidden transition, though not one that parity forbids, and can shrink the spread between polarisations. r²SCAN misplaces the f levels of uranium, so the transitions from or to them are unreliable.", "The remaining notes are on the crystal's structure and ground state.", "The magnetic order is undecided, since the lowest states are too close to rank with confidence."]}, "run_times": {"this_property": ["HSE06 single point with band energies, 2 runs (11 atoms, 30 k-points, bands at 8 k-points, spin-polarised): 12 to 17 min each on 16 vCPUs (Intel Xeon).", "PBEsol+U single point, 2 runs (11 atoms, 12 k-points, spin-polarised): 12 to 79 s each on 4 vCPUs (Intel Xeon).", "PBEsol+U search for the lowest filling of the orbitals (11 atoms, 12 k-points, spin-polarised, light settings): 2.2 min on 4 vCPUs (Intel Xeon).", "r²SCAN single point with independent-particle optics, 2 runs (11 atoms, 160 k-points, spin-polarised): 2.0 min (1 k-point for the optics, 37 empty bands) and 7.6 min (72 empty bands, k·p interpolation between the k-points) on 16 vCPUs.", "Together these used 11 vCPU-hours."]}}